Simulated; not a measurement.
{"formula": "ZrTiO4", "space_group": "P2/c", "property": "doping limits", "method": {"name": "r²SCAN supercells of the charged native defects, at one k-point, corrected for their size, and set against HSE06's band edges", "program": "VASP 6.6.1, with our DFT code for the band edges and the permittivity, and pydefect 0.10.1 for the correction", "known_error": "Where two crystals' limits differed by 0.75 eV or more, the one with the lower value had reached the higher measured carrier density in 26 of 26 p-type pairs, mostly against three oxides, and 36 of 47 n-type ones, and in wide gaps the limits can be too hopeful by 0.7 eV or more."}, "notes": ["The limits are from vacancies of Zr, Ti and O; interstitial Zr, Ti and O; the antisites O on Zr, O on Ti, Zr on O and Ti on O. Net charges are in brackets, with any spin. With its electrons paired, each is taken at its usual charges, or, if it has none, at growing charges of both signs, up to one that is too great for it, and beyond 4 only as far as its ions' full charges lead. Unpaired electrons are tried where one of those states has a level for them. A listed state needn't be the defect's stable one anywhere in the gap, and at a high charge may include carriers that the host traps beside it. The supercell has 96 atoms, and its images lie 10.4 Å apart. There, at one mean-value k-point, away from Γ, VASP relaxed 76 defect structures with PBEsol, and then, with r²SCAN, each defect's best at each charge that it held. A relaxation stops, often at its first step in the second functional, once it is predicted to gain under 4 meV more in the first or 8 meV in the second, and that gain is counted. One that runs out of steps may have up to 50 meV left. The size correction (after Kumagai and Oba) uses a static permittivity of 20 to 43 by axis.", "A limit is the Fermi level at which the first of these native defects costs nothing, and says nothing of whether a dopant dissolves or is shallow.", "The remaining notes are on the crystal's structure and ground state.", "In a wide-gap oxide of Ti, V, Nb, Ta, Mo or W, the gap in r²SCAN is typically 0 to 15% below the measured edge of absorption, by our tests."], "caution": "Some of these results are doubtful; see the notes after them.", "values": {"host_band_gap_eV": 4.74, "p_type_limit_above_valence_band_eV": 1.37, "n_type_limit_below_conduction_band_eV": -0.02, "growth_for_these_limits": "the best for each doping", "are_only_lower_bounds": true}, "structure": {"cell": {"a": 4.901, "b": 5.186, "c": 5.047, "beta": 97.34}, "sites": [["Zr", "2e", 0, 0.237, 0.25], ["Ti", "2f", 0.5, 0.6948, 0.25], ["O", "4g", 0.239, 0.0776, 0.5915], ["O", "4g", 0.2558, 0.4355, 0.9941]], "relaxed_in": "r²SCAN", "starting_structure": "a calculated one from the Alexandria database"}, "ground_state": {"method": "r²SCAN", "program": "our DFT code", "energy_above_hull_meV_per_atom": 5, "magnetic_order": "none"}, "notes_on_the_results": {"notes": ["Aligned by the mean electrostatic potential, HSE06's valence-band top lies 0.70 eV below r²SCAN's, and its conduction-band bottom 0.58 eV above r²SCAN's, whose gap is 3.46 eV with the supercell's settings. HSE06 can make a gap this wide too narrow, and both limits too hopeful. In our tests the limits were up to 0.7 eV too hopeful in main-group oxides and nitrides, and the gaps fell shortest in salts, while those of titanates and a tantalate were about right. The chemical potentials are bounded by the crystal's competing phases, calculated in our DFT code with r²SCAN at 0 K, and by O₂ at 1000 K and 1 bar, with free energies from CODATA and the NIST-JANAF tables. Any lower form of its own formula is ignored. These energies put the crystal 5 meV per atom above its competing phases of other formulas, which is within the functional's error, so it is taken as level with them, which narrows the chemical potentials' range or fixes them.", "p-type limit: 1.37 eV, counted from the valence-band top into the gap. With the Fermi level there, the O vacancy (2+) costs nothing. This is with chemical potentials, counted from the elements at 0 K, of −9.03 eV for Zr, −7.78 eV for Ti and −1.10 eV for O, in equilibrium with O₂ gas at 1000 K and 1 bar, solid TiO₂ from the Materials Project and solid ZrO₂ from the Materials Project.", "In that growth, with the Fermi level at the valence-band top, the formation energies, in the order in which the donors would pin it, are −2.74 eV for the O vacancy (2+), −5.10 eV for interstitial Ti (4+), −6.07 eV for Ti on O (6+), −3.49 eV for Ti on O (5+, spin 1/2), −2.74 eV for interstitial Zr (4+), −3.81 eV for Zr on O (6+), −1.89 eV for interstitial Ti (3+, spin 1/2), −1.03 eV for Zr on O (5+, spin 1/2), −0.47 eV for Ti on O (4+, spin 1), 0.66 eV for interstitial Zr (3+, spin 1/2), 2.12 eV for Zr on O (4+, spin 1), 0.94 eV for the O vacancy (+, spin 1/2), 2.95 eV for Ti on O (3+, spin 1/2), 5.48 eV for Zr on O (3+, spin 1/2), 6.53 eV for Ti on O (2+), 9.10 eV for Zr on O (2+), 6.30 eV for O on Ti (+, spin 1/2) and 7.50 eV for O on Zr (+, spin 3/2). Around the O vacancy (2+), its nearest Ti (at first 1.85 Å away) moves about 0.35 Å outwards, and its 2 nearest Zr (at first 2.12 to 2.22 Å away) move about 0.2 Å outwards.", "n-type limit: −0.02 eV, counted from the conduction-band bottom into the gap, and so inside the band. Only with the Fermi level there would the Zr vacancy (4−) cost nothing. In a gap this wide, the error in that edge leaves it open whether n-type doping is hindered. This is with chemical potentials, counted from the elements at 0 K, of −3.22 eV for Zr, −1.98 eV for Ti and −4.00 eV for O, in equilibrium with solid TiO₂ from the Materials Project, solid ZrO₂ from the Materials Project and solid Ti₅O₉.", "In that growth, with the Fermi level at the conduction-band bottom, the formation energies, in the order in which the acceptors would pin it, are 0.07 eV for the Zr vacancy (4−), 0.88 eV for the Ti vacancy (4−), 2.33 eV for O on Ti (6−), 2.43 eV for O on Zr (6−), 1.02 eV for interstitial O (2−), 4.17 eV for O on Zr (5−, spin 1/2), 4.76 eV for O on Ti (5−, spin 1/2), 3.82 eV for the Ti vacancy (3−, spin 1/2), 5.52 eV for O on Zr (4−), 4.36 eV for the Zr vacancy (3−, spin 1/2), 6.36 eV for O on Ti (4−), 7.85 eV for O on Zr (3−, spin 1/2), 8.84 eV for O on Ti (3−, spin 1/2), 3.81 eV for interstitial O (−, spin 1/2), 10.36 eV for O on Zr (2−), 10.50 eV for O on Ti (2−), 13.35 eV for O on Ti (−, spin 1/2) and 13.37 eV for O on Zr (−, spin 1/2). Around the Zr vacancy (4−), its 8 nearest O (at first 2.12 to 2.36 Å away) move about 0.2 Å outwards.", "O on Zr (2+) and O on Ti (2+) are left out, since each doesn't hold that charge here, and takes electrons from the valence band or from distant atoms. O on Ti (7−), Zr on O (2−), Zr on O (−), Ti on O (2−) and Ti on O (−) are left out, since each doesn't hold that charge here, and gives electrons to the conduction band or to distant atoms. Whether a defect holds a charge was tested only in PBEsol or r²SCAN, so a state that is left out might be held with the Fermi level between r²SCAN's band edge and HSE06's. The n-type limit lies beyond r²SCAN's own band edge, so such a state could pin the Fermi level sooner. Ti on Zr wasn't calculated, being neutral at the ions' usual charges. But such an added ion may take another charge, so a limit may be too hopeful. A hole or an electron in a wide orbital that is made of a band's own states is taken to move with that band's edge from r²SCAN to HSE06. The formation energies above include that change, which is 0.70 eV for the Zr vacancy (3−, spin 1/2).", "A self-trapped electron in the perfect crystal, which isn't counted here, costs nothing with the Fermi level 0.45 eV below the conduction-band bottom, so by this method it pins the Fermi level there first."]}, "run_times": {"this_property": ["Our DFT code, r²SCAN single point (12 atoms, 90 k-points): 8 s on 4 vCPUs (AMD EPYC).", "Our DFT code, HSE06 single point with band energies (12 atoms, 40 k-points, bands at 6 k-points): 50 s on 16 vCPUs (AMD EPYC).", "Our DFT code, r²SCAN single point with band energies (12 atoms, 160 k-points, bands at 4 k-points): 12 s on 4 vCPUs (AMD EPYC).", "Our DFT code, r²SCAN DFPT Γ-point phonons, permittivity and Born charges with their ground state (12 atoms, 90 k-points, further k-points of its own for the field's response): 20 s on 16 vCPUs (AMD EPYC).", "pydefect, finite-size charge corrections, 116 runs: 2 to 5 s each on 4 vCPUs (AMD EPYC), summing to 6.0 min.", "Its runs, timed or not, include those on the perfect crystal, and any on an element, but not those behind its hull of competing phases."]}}